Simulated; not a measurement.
{"formula": "Cr3GeC2", "space_group": "P6_3/mmc", "property": "magnetocrystalline anisotropy and orbital moments", "method": {"name": "r²SCAN with spin–orbit coupling, in the projected form, by second variation, summed by tetrahedra", "program": "dft", "known_error": "On 20 ferromagnetic metals in our tests, given their measured structures and orders, it had the measured easy direction for 16 and the anisotropy constant within a factor of two for 10, but another order can reverse its sign. r²SCAN has no unique form for spins that can tilt. On 60 random magnets with small cells, in the DFT code but with smearing, older PAW data and coarser k-meshes, the spin–orbit part in its multicollinear form, which we trust less, differed from the projected form's by a median of 21%, and had the other sign for 6. In the projected form, second variation came within 10% of self-consistent runs for 56 of the 58 of those that had both."}, "notes": ["The anisotropy is for 0 K, and includes the dipolar energy. We haven't tested the orbital moments against measurements.", "The remaining notes are on the crystal's structure and ground state.", "r²SCAN puts the magnetic metals Cr, Fe and Co too low in energy beside many of their compounds, so one that has been made can seem unstable, most of all where that element is among its competing phases.", "r²SCAN can give a metal moments that are too large, or that the real one lacks, and can choose the wrong order."], "values": {"anisotropy_constant_MJ_per_m3": -0.76, "anisotropy_energy_meV_per_magnetic_atom": -0.1, "easy_plane_at_right_angles_to": "c", "direction_is_clear_of_the_k_point_error": true, "field_that_turns_it_out_of_the_plane_T": 5.1, "spin_magnetisation_T": 0.37, "orbital_moments_μB": {"spins along c": {"Cr1": -0.017, "Cr2": -0.013}, "spins along a": {"Cr1": -0.021, "Cr2": -0.01}}}, "structure": {"cell": {"a": 3.006, "c": 16.739}, "sites": [["Cr", "2a", 0, 0, 0], ["Cr", "4f", "1/3", "2/3", 0.1295], ["Ge", "2b", 0, 0, 0.25], ["C", "4f", "1/3", "2/3", 0.5721]], "relaxed_in": "r²SCAN", "starting_structure": "a calculated one from the Open Quantum Materials Database"}, "ground_state": {"method": "r²SCAN", "program": "dft", "energy_above_hull_meV_per_atom": 15, "magnetic_order": "ferrimagnetic"}, "notes_on_the_results": {"notes": ["In the calculated order, spins are opposed in all of the Cr1–Cr2 pairs at 2.78 Å and in none of the Cr1–Cr1 pairs at 3.01 Å. An element's sites are numbered as they come in the structure. The real crystal's pattern can be another.", "Spin–orbit coupling is added to the collinear state by second variation. In r²SCAN the spin moments within atomic spheres are Cr1 −1.90, Cr2 1.90, Ge −0.11, C −0.08 μB.", "The spins lie in the plane at right angles to c. Along c they cost 0.104 meV per magnetic atom more, so K = −0.76 MJ/m³, to within about 0.03 from the k-points and how they are summed.", "In meV per magnetic atom, the energy along a less that along c is made of −0.032 from spin–orbit coupling in second variation with smearing, −0.008 from removing the smearing and −0.063 from the dipolar fields between the atoms (without a sample's shape). Half the change in each element's spin–orbit energy is Cr −0.005, Ge −0.026, C +0.000. That splits what two elements cause together equally between them, and would add up to the first part if second order were exact.", "Orbital moments are means over a site's atoms, projected on orthogonalised (Löwdin) atomic orbitals, in second variation, and positive where parallel to the atom's spin.", "As a magnet it has no easy axis, and so no magnetic hardness.", "The dipolar part is summed over the spin density of the run without spin–orbit coupling. It leaves out each atom's field on itself, taking an atom to be all the points that lie nearest to it. With touching spheres as the atoms, it would be −0.059 meV per magnetic atom, in place of −0.063.", "In its projected form, r²SCAN sees the spin density only along the direction that is being tested, so a tilt of the spins away from that direction has no exchange field.", "The finest k-mesh has 3,456 points. The directions' energies are summed on it by tetrahedra, which have no smearing but converge more slowly with the k-mesh. The density, the spin and orbital moments and the elements' shares have a Gaussian smearing of 0.1 eV. The PAW data and the cutoff, of 528 eV, are the defaults of the DFT code."]}, "run_times": {"this_property": ["r²SCAN single point (12 atoms, 432 k-points, spin-polarised): 30 s on 4 vCPUs (Intel Xeon).", "NumPy and SciPy, dipolar sum over the spin density: 9 s on 4 vCPUs (Intel Xeon).", "r²SCAN single point with force-theorem magnetic anisotropy, continued from the converged state (12 atoms, 432 k-points, 3,456-point k-mesh for the non-self-consistent bands, spin-polarised): 4.1 min on 4 vCPUs (Intel Xeon).", "Together these used 19 vCPU-minutes."]}}